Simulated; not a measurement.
{"formula": "LaAgMgTe3", "space_group": "P2_1/m", "property": "electric field gradients and quadrupole couplings", "method": {"name": "r²SCAN+rVV10", "program": "dft", "known_error": "In our tests on 74 crystals, 83 quadrupole couplings of various elements lay typically 10% from the measured ones, and within 25% four times in five, though small ones can be far off."}, "notes": ["The gradients are for atoms at rest. Vzz is the tensor's principal value of largest size. A coupling is the size of eQVzz/h, for the isotope's tabulated quadrupole moment Q (Stone, IAEA, INDC(NDS)-0833, 2021). A site's number counts its element's sites in the structure's order.", "Spin–orbit coupling is left out, which can move the gradients at and beside Te. In our tests it moved some heavy elements' by next to nothing, and Bi's in Bi₂Se₃ by over half.", "The remaining notes are on the crystal's structure and ground state.", "r²SCAN+rVV10 puts Cu's and Ag's filled d levels too high, so such a compound's gap is typically 0.6 to 1.1 eV too narrow, and can close.", "With spin–orbit coupling a gap in r²SCAN+rVV10 is usually too narrow, so it needn't be nearer the real one than the gap without."], "values": {"sites": {"Ag": {"Vzz_1e21_V_per_m2": 1.24, "asymmetry": 0.29}, "La": {"Vzz_1e21_V_per_m2": -7.05, "asymmetry": 0.33, "Vzz_axis": "along b", "isotope": "139La", "quadrupole_coupling_size_MHz": 35.1, "highest_NQR_line_MHz": 7.44}, "Mg": {"Vzz_1e21_V_per_m2": -0.35, "asymmetry": 0.52, "isotope": "25Mg", "quadrupole_coupling_size_MHz": 1.69, "highest_NQR_line_MHz": 0.484}, "Te1": {"Vzz_1e21_V_per_m2": 10.3, "asymmetry": 0.55}, "Te2": {"Vzz_1e21_V_per_m2": -5.48, "asymmetry": 0.59}, "Te3": {"Vzz_1e21_V_per_m2": 18.9, "asymmetry": 0.5}}}, "structure": {"cell": {"a": 8.471, "b": 4.33, "c": 9.652, "beta": 103.38}, "sites": [["Ag", "2e", 0.0807, 0.25, 0.0793], ["La", "2e", 0.1935, 0.25, 0.749], ["Mg", "2e", 0.6661, 0.25, 0.6583], ["Te", "2e", 0.0952, 0.25, 0.3721], ["Te", "2e", 0.5727, 0.25, 0.3503], ["Te", "2e", 0.726, 0.25, 0.9812]], "relaxed_in": "r²SCAN+rVV10", "starting_structure": "a calculated one from the Alexandria database"}, "ground_state": {"method": "r²SCAN+rVV10", "program": "dft", "energy_above_hull_meV_per_atom": 30, "magnetic_order": "none"}, "run_times": {"this_property": ["r²SCAN+rVV10 single point with electric field gradients (12 atoms, 120 k-points): 13 s on 16 vCPUs (AMD EPYC)."]}}